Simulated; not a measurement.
{"formula": "GdCuSi2", "space_group": "Cmcm", "property": "electric field gradients and quadrupole couplings", "method": {"name": "r²SCAN", "program": "dft", "known_error": "In our tests on 74 crystals, none a known magnet or with a U, 83 quadrupole couplings lay typically 10% from the measured ones, but small ones can be far off, and in four salts with nearly degenerate d orbitals Fe's Mössbauer splittings were mostly 1.6 to 3 times too large."}, "notes": ["The gradients are for atoms at rest. Vzz is the tensor's principal value of largest size. A coupling is the size of eQVzz/h, for the isotope's tabulated quadrupole moment Q (Stone, IAEA, INDC(NDS)-0833, 2021). A site's number counts its element's sites in the structure's order.", "Spin–orbit coupling is left out, which can move the gradients at and beside Gd. In our tests it moved some heavy elements' by next to nothing, and Bi's in Bi₂Se₃ by over half.", "The gradients are those of the magnetic state, whose order, uneven filling of the orbitals or slight distortion can give a site a gradient or an asymmetry that the structure's symmetry forbids. Where it makes a site's atoms differ, the largest is given. An NQR line leaves out the hyperfine field of that order, which would split it.", "The remaining notes are on the crystal's structure and ground state.", "r²SCAN can choose the wrong magnetic order in a metal."], "caution": "Some of these results are doubtful; see the notes after them.", "structure": {"cell": {"a": 4.045, "b": 16.658, "c": 4.044}, "sites": [["Gd", "4c", 0, 0.1025, 0.25], ["Cu", "4c", 0, 0.7508, 0.25], ["Si", "4c", 0, 0.3247, 0.25], ["Si", "4c", 0, 0.4648, 0.25]], "relaxed_in": "r²SCAN", "starting_structure": "a calculated one from the Alexandria database"}, "values": {"sites": {"Gd": {"Vzz_1e21_V_per_m2": null}, "Cu": {"Vzz_1e21_V_per_m2": -1.35, "asymmetry": 0.25, "Vzz_axis": "along b", "isotope": "63Cu", "quadrupole_coupling_size_MHz": 7.16, "highest_NQR_line_MHz": 3.62}, "Si1": {"Vzz_1e21_V_per_m2": 2.71, "asymmetry": 0.02}, "Si2": {"Vzz_1e21_V_per_m2": 2.09, "asymmetry": 0.74}}}, "ground_state": {"method": "r²SCAN", "program": "dft", "energy_above_hull_meV_per_atom": 20, "magnetic_order": "antiferromagnetic"}, "notes_on_the_results": {"notes": ["In 10²¹ V/m², Vzz comes out as +0.27 (asymmetry 0.78) at Gd. That isn't given as a value, since it changes much with the k-points.", "By Löwdin's projections, Cu's d orbitals hold 9.69 electrons, and dxy + dx²−y² − (dxz + dyz)/2 − dz² is +0.01, with z along the axis of Vzz. These counts move charge from anions to cations, so they compare only between sites with like neighbours, and to about 0.03 electron. A positive imbalance makes Vzz more positive, but uneven p orbitals, which aren't counted, often outweigh it.", "At Si1 and Si2, a coarser mesh of k-points may change the gradient by up to a quarter, or by 0.04 × 10²¹ V/m² where it is small."]}, "run_times": {"this_property": ["r²SCAN single point with electric field gradients, 2 runs (16 atoms, spin-polarised): 45 s (336 k-points) and 94 s (720 k-points) on 16 vCPUs (Intel Xeon).", "r²SCAN single point (16 atoms, 336 k-points, spin-polarised): 76 s on 16 vCPUs (Intel Xeon).", "Together these used 57 vCPU-minutes."]}}